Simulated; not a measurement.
{"film": "amorphous InGaZnO₄ (cooled at 270 K/ps)", "defect": "one added F", "series": "Added F atoms in amorphous InGaZnO₄ (cooled at 270 K/ps), from site to site", "method": "Plane-wave PAW DFT in our DFT code, at the one k-point (¼, ¼, ¼) and at the film's own fixed lattice. r²SCAN found the structures, with the middle of a smooth cutoff at 330 eV in the searches and then at 540 eV. HSE06, DD-PBE0 and HISS are single points at those structures, at 510 eV. DD-PBE0 has 1/ε∞ = 0.279 of exact exchange, by the film's calculated ε∞, and HISS is a double range-separated hybrid. An even number of electrons was relaxed without spin, and then tested for a lower magnetic state in r²SCAN, but not in the hybrids. \"HSE06, relaxed\" is no single point, but has each structure converged again in HSE06. At each charge DFT relaxed starting structures about the site. Where a first round of those gave a form of the wanted sort, with an even number of electrons, a learned potential proposed more. The lowest form of that sort was taken, which needn't be the lowest in the cell. Where hops were searched, it then settled, step by step, into any lower minimum that it reaches with its charge kept, either over less than 0.2 eV or, if that minimum is no hop away, by a way no higher than its lowest hop. The film wasn't annealed about it. Only the ion F⁻ was searched, between the film's atoms or in the place of an O that it pushes out. The first starts lay within about 3.5 Å of the chosen O, and were followed wherever they relaxed to. A formation energy has the Fermi level at the same method's conduction edge, counts F from ½F₂ at rest, and has Kumagai and Oba's correction for a charge's images. The edges are from a 2×2×2 mesh through Γ. Electrons that spread over more than a quarter of the atoms are the band's, and give no value. Atoms' charges and spins, lengths and harmonic wavenumbers are r²SCAN's, the last with all but the defect's own atoms held. A free energy adds the ideal gases, those atoms' modes and an O₂'s spin states, less the chosen O's three modes for each O of the film that those atoms include or replace, and no other change in the film's vibrations or edges. To see whether the glass itself had relaxed, each of r²SCAN's forms was undone and relaxed, which can miss a gain. A form one hop away wasn't, and may include one. It's the end of a hop that was recorded, and others may end lower. In, Ga and Zn count as bonded to O, F or N within 2.65, 2.35 and 2.5 Å, and to Cl within 0.35 more. Two anions are bonded within 2.1 Å, or 2.3 with Cl. A metal's count of O leaves out an added O₂. Its bond to O is broken or made if it passes that length by 0.15 Å on both sides. Coordinates are in Å from the middle of the defect's anions, or from the O that has most of a lone hole, as are a form's distances to the chosen site and to other forms. The film's change leaves out any atom that is added or taken out, with its bonds.", "film's_making": "The film is modelled by 8 cubic, periodic and stoichiometric cells of 168 atoms, with no surface and no hydrogen of their own. A learned potential cooled each from a melt, at 270 K/ps from 1,900 to 700 K, at no pressure. r²SCAN relaxed the cells to zero pressure, though a cube keeps a shear stress of about 1 GPa, and aged them: it put a vacancy (neutral, and +2) or a proton at each O, or a hydride beside each metal atom, relaxed, undid that and relaxed again, and kept any form that was over 0.04 eV lower with no O–O or metal–metal bond. A wider search can still find lower ones. A sputtered or ALD film isn't made so, and its structure may differ.", "known_errors": "At 30 sites of ten such defects in three compositions, r²SCAN's search was repeated with up to twice the starts and other random shakes. Of their 55 forms, 51 kept their energy within 0.05 eV. The other four differed by 0.3 to 0.5 eV (20 to 35% of r²SCAN's mean gap), two each way, so a search can miss a lower form. In cells four times as large, relaxed again in r²SCAN at the lower cutoff and with no new search, 55 formation energies moved by 0.13 eV, and 39 levels by 0.12 (root mean squares; both about 9% of that gap). Those of charged added O, of two holes and of two trapped electrons moved by up to 0.5. At the same structures, 16 r²SCAN levels differed in VASP by 0.04 eV, and 47 formation energies by 0.08 (root mean squares; 3 and 6% of that gap).", "lab_check": "No energy or level of this defect in an amorphous film was compared with a measurement, so those and their trends with composition are unchecked. In crystals, the enthalpies of making ZnF₂ and GaF₃ from their metals' oxides and F₂, with O₂ given off, were compared with measured ones, at 298 K and with r²SCAN's harmonic modes. HSE06's were 2.5% off (0.05 eV for each F; a root mean square), within our bar of 0.2 eV, r²SCAN's and DD-PBE0's 3%, and HISS's 6%. HSE06's gap of amorphous InGaZnO₄ is 21% under measured ones, and DD-PBE0's and HISS's are 8 to 9% over.", "cell": {"atoms": "In24 Ga24 Zn24 O96", "side_Å": 13.05, "film's_density_g/cm³": 5.75}, "site": "cell 2, site 133, an O that was chosen at random, apart from its cell's others", "cell's_gap_eV": {"r²SCAN": 1.41, "HSE06": 2.52, "DD-PBE0": 3.5, "HISS": 3.42, "HSE06, relaxed": 2.54}, "calculated_static_permittivity_in_the_correction": 12.3, "charges": [{"charge": "−1", "starting_structures": "45", "it_is": "a fluoride ion", "its_anions": [{"atom": "F", "its_metals_(and_how_many_O_each_has)": "Zn at 2.21 Å (4 O), In at 2.21 Å (5 O), In at 2.28 Å (5 O)", "Bader_charge_e": -0.81}], "from_the_chosen_site_Å": 5.11, "film's_change": {"furthest_move": "Zn by 0.70 Å", "move_over_0.5_Å": "1 Zn, 2 O and 1 In", "bonds_broken": "1 In–O and 1 Zn–O", "bonds_made": "1 In–O and 2 Zn–O"}, "atoms_within_3.5_Å_xyz": "F 0.00 0.00 0.00; Zn -1.81 -0.73 -1.02; In 1.39 1.50 0.84; In -0.76 -0.60 2.06; Zn 1.25 -1.67 -1.59; O -1.97 -1.66 0.68; O -1.92 1.21 -1.40; O 1.44 -0.34 2.24; O -0.50 2.20 1.54; O 1.26 -2.45 0.21; O 2.80 0.55 -0.33; Ga -1.99 2.07 0.36; O 1.12 2.55 -1.06; O -0.78 -1.72 -2.32; O -2.62 0.72 1.51; Ga 2.10 1.25 -2.02; Ga 2.26 -1.92 1.62; O 1.93 -0.40 -2.87", "its_own_atoms'_wavenumbers_cm⁻¹": [362, 268, 223], "formation_energy_eV": {"r²SCAN": -3.36, "HSE06": -3.2, "DD-PBE0": -3.63, "HISS": -3.58, "HSE06, relaxed": -3.26}, "of_which_the_images'_correction_in_r²SCAN_eV": 0.1, "to_add_for_a_free_energy_eV": {"against": "1 bar of F₂", "100 °C": 0.33}}], "note_on_the_runs": "A run of rough relaxations has up to four, with the time of all and the steps of the longest.", "run_times": ["rough r²SCAN relaxations of a search, in our DFT code, 13 runs (168 to 169 atoms): 125 to 1,534 s each on 4 vCPUs (AMD EPYC, Intel Xeon).", "relaxations with a learned potential, and not DFT (169 atoms): 5 s on one shared H100.", "r²SCAN relaxation and single point, in our DFT code, 3 runs (168 to 169 atoms): 167 to 891 s each on 8 vCPUs (AMD EPYC, Intel Xeon).", "single points in HSE06, DD-PBE0, HISS, with the search for lower states, in our DFT code (169 atoms): 44 s on one H100.", "HSE06 relaxation and single point, in our DFT code (169 atoms): 27 s on one H100.", "r²SCAN force constants by finite differences, in our DFT code, 2 runs (168 to 169 atoms): 188 to 232 s each on 8 vCPUs (AMD EPYC).", "the molecule F₂ in each method, with its modes, in our DFT code (2 atoms): 166 s on 8 vCPUs (AMD EPYC).", "rough r²SCAN relaxations of a search, in our DFT code (168 atoms): 31 s on 8 vCPUs (AMD EPYC).", "single points in HSE06, DD-PBE0, HISS, with the search for lower states, in our DFT code (168 atoms): 40 s on one H200.", "HSE06 relaxation and single point, in our DFT code (168 atoms): 22 s on one H200.", "single points in r²SCAN, HSE06, DD-PBE0, HISS, with the search for lower states, in our DFT code (168 atoms): 123 s on one H200.", "single points in HSE06, with the search for lower states, in our DFT code (168 atoms): 35 s on one H200."]}